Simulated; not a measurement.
{"guest": "C", "face": "Rh(100)", "about": "C in place of Rh, from the face inwards. That bears on whether it gathers at the face of a growing film of Rh, or is buried in it.", "method": "Plane-wave PAW DFT in VASP 6.6.1, with its usual datasets at 450 eV. rev-vdW-DF2 made the structures, from the proposals of the learned potential PET-MAD. RPBE, BEEF-vdW and r²SCAN+rVV10 are single points on those, with all lengths scaled to each one's own lattice. The face is an ideal one, in a small cell with no other defect, and energies are electronic unless they say otherwise. The slab is Rh48, 9.4 Å thick with its lowest 16 atoms held, in a cell of 0.58 nm² by 23 Å. Its k-mesh is 3×3 for structures and 5×5 for energies, which are extrapolated from a Gaussian smearing of 0.2 eV, and have a dipole correction. The slab's runs have no spin, and each state was tested for a magnet from one start in rev-vdW-DF2. Against rev-vdW-DF2's, lengths are +1.2% in RPBE, +1.2% in BEEF-vdW, -0.3% in r²SCAN+rVV10. The guest is counted from CH4 less 2 H2, in the gas, and the atom that it replaces from solid Rh.", "search": "One Rh atom was replaced in each of 3 of its planes. At each site, PET-MAD relaxed 32 starts up to 1.5 Å off the site, and DFT the lowest one or two that stayed within 2.4 Å of it and left the other atoms on theirs. Any structure in which whole planes of the film had slid was set aside, even if lower, since these values are for the unfaulted film. The guest may be lower between the atoms, on top of the face, or where a neighbour has filled the site, none of which is sought here, and nor is any barrier.", "known_errors": ["Our check against measurements, mostly quoted ones, had only lone atoms in pure metals, with no halogen and only two on a lattice site. It added the interstitials' zero-point energies. For the deepest H's energy against the enthalpy of solution in the bulk, in 14 cases (H), rev-vdW-DF2 was off by a mean 0.11 eV (24% of their mean size), and by 21% in the changes between them, which met our mark. The first figure is 42% in RPBE, 52% in BEEF-vdW and 23% in r²SCAN+rVV10. For the face's state against the deepest, beside the enthalpy of segregation, in 15 cases (C, S, Si and H), rev-vdW-DF2 was off by a mean 0.29 eV (23% of their mean size), and by 56% in the changes between them, which missed our mark. The first figure is 25% in RPBE, 25% in BEEF-vdW and 30% in r²SCAN+rVV10. Those on a lattice site were off by 0.70 eV (50%) and 0.75 eV (79%), against measurements that we had marked beforehand as weak.", "In random samples, the differences between a case's states and tops moved by a mean 0.01 eV (1% of their mean size) and at most 0.10 eV, in 174 cases, with two more k-points each way in rev-vdW-DF2. Lone atoms' formation energies then moved by a mean 0.01 eV (1% of their mean size) and at most 0.14 eV, in 171 cases. The Bader charges' grid wasn't tested.", "Our DFT code, a second code with its own datasets, differed on the energies between states and tops by a mean 0.02 eV (1% of their mean size) and at most 0.14 eV, in 122 cases, and in r²SCAN+rVV10 by a mean 0.02 eV (1% of their mean size) and at most 0.15 eV, in 122 cases. It didn't repeat the formation energies.", "On lattice sites, a larger slab moved those differences in rev-vdW-DF2 by a mean 0.11 eV (13% of their mean size) and at most 0.53 eV, in 18 cases, and the formation energies by a mean 0.09 eV (5% of their mean size) and at most 0.59 eV, in 20 cases.", "Between the atoms, a larger slab moved those differences in rev-vdW-DF2 by a mean 0.08 eV (4% of their mean size) and at most 0.37 eV, in 9 cases, and the formation energies by a mean 0.05 eV (4% of their mean size) and at most 0.20 eV, in 9 cases.", "With three times the starts, on the same potential, 1 of 119 states and 1 of 15 tops were new or over 0.05 eV lower."], "sites": [{"site_under_the_outermost_atoms_Å": 0.0, "the_guest_lies": "beside or over the vacancy, rather than in it", "formation_energy_eV": {"rev-vdW-DF2": 1.6, "RPBE": 1.79, "BEEF-vdW": 1.71, "r²SCAN+rVV10": 1.66, "range": "0.19 eV, 11% of their mean size", "signs": "agree"}, "energy_over_that_at_3.7_Å_eV": {"rev-vdW-DF2": -1.97, "RPBE": -1.83, "BEEF-vdW": -1.85, "r²SCAN+rVV10": -2.11, "range": "0.28 eV, 14% of their mean size", "signs": "agree"}, "in_rev-vdW-DF2": {"move_off_the_site_Å": 2.05, "height_over_the_clean_face's_outermost_atoms_Å": 0.18, "nearest_neighbours_Å": {"Rh": [1.93, 1.95, 1.95, 2.04]}, "bader_charge_e": -0.45, "largest_move_of_a_film_atom_Å": 0.19, "it_and_its_neighbours_Å": "C 0.00 0.00 0.18; Rh 0.00 1.93 0.10; Rh -1.94 -0.16 0.07; Rh 1.94 -0.16 0.07; Rh 0.00 -0.16 -1.85"}}, {"site_under_the_outermost_atoms_Å": 1.8, "the_guest_lies": "beside or over the vacancy, rather than in it", "formation_energy_eV": {"rev-vdW-DF2": 2.06, "RPBE": 2.17, "BEEF-vdW": 2.15, "r²SCAN+rVV10": 2.08, "range": "0.11 eV, 5% of their mean size", "signs": "agree"}, "energy_over_that_at_3.7_Å_eV": {"rev-vdW-DF2": -1.52, "RPBE": -1.46, "BEEF-vdW": -1.41, "r²SCAN+rVV10": -1.7, "range": "0.29 eV, 19% of their mean size", "signs": "agree"}, "in_rev-vdW-DF2": {"move_off_the_site_Å": 2.03, "height_over_the_clean_face's_outermost_atoms_Å": 0.2, "nearest_neighbours_Å": {"Rh": [1.96, 1.96, 1.96, 1.96]}, "bader_charge_e": -0.45, "largest_move_of_a_film_atom_Å": 0.05, "it_and_its_neighbours_Å": "C 0.00 0.00 0.20; Rh 0.00 1.95 0.01; Rh 1.95 0.00 0.01; Rh 0.00 -1.95 0.01; Rh -1.95 0.00 0.01"}}, {"site_under_the_outermost_atoms_Å": 3.7, "the_guest_lies": "beside or over the vacancy, rather than in it", "formation_energy_eV": {"rev-vdW-DF2": 3.58, "RPBE": 3.63, "BEEF-vdW": 3.56, "r²SCAN+rVV10": 3.77, "range": "0.21 eV, 6% of their mean size", "signs": "agree"}, "in_rev-vdW-DF2": {"move_off_the_site_Å": 1.86, "height_over_the_clean_face's_outermost_atoms_Å": -3.72, "nearest_neighbours_Å": {"Rh": [1.97, 1.98, 1.98, 1.98, 2.02]}, "bader_charge_e": -0.46, "largest_move_of_a_film_atom_Å": 0.1, "it_and_its_neighbours_Å": "C 0.00 0.00 -3.72; Rh 0.00 -0.01 -1.74; Rh -1.98 0.01 -3.73; Rh 1.98 0.01 -3.73; Rh 0.00 0.00 -5.70; Rh 0.00 2.02 -3.72"}}], "run_times": ["rev-vdW-DF2 single points on a crystal at several volumes in VASP (1 atoms): 361 s on 16 vCPUs (AMD EPYC).", "RPBE single points on a crystal at several volumes in VASP (1 atoms): 28 s on 16 vCPUs (Intel Xeon).", "BEEF-vdW single points on a crystal at several volumes in VASP (1 atoms): 242 s on 16 vCPUs (Intel Xeon).", "r²SCAN+rVV10 single points on a crystal at several volumes in VASP (1 atoms): 82 s on 16 vCPUs (AMD EPYC).", "a search with the learned potential PET-MAD, 4 runs (48 atoms): 40 to 74 s each on 16 vCPUs (AMD EPYC, Intel Xeon).", "rev-vdW-DF2 relaxation of a slab in VASP, with the learned potential PET-MAD choosing the steps, 6 runs (48 atoms): 654 to 1,023 s each on 16 vCPUs (AMD EPYC, Intel Xeon).", "rev-vdW-DF2 single point on a slab in VASP, with Bader's charges by critic2, 5 runs (48 atoms): 740 to 1,107 s each on 16 vCPUs (AMD EPYC, Intel Xeon).", "RPBE, BEEF-vdW and r²SCAN+rVV10 single points on a slab in VASP, 4 runs (48 atoms): 4,470 to 5,813 s each on 16 vCPUs (AMD EPYC, Intel Xeon).", "rev-vdW-DF2 test for spin in VASP, 4 runs (48 atoms): 1,449 to 4,755 s each on 16 vCPUs (AMD EPYC, Intel Xeon).", "rev-vdW-DF2 relaxation of a molecule, and its single points in four functionals, in VASP, 2 runs (2 to 5 atoms): 132 to 153 s each on 16 vCPUs (AMD EPYC)."]}